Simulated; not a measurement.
{"formula": "BiCuO2", "space_group": "Immm", "property": "electric field gradients and quadrupole couplings", "method": {"name": "r²SCAN", "program": "dft", "known_error": "In our tests on 74 crystals, 83 quadrupole couplings of various elements lay typically 10% from the measured ones, and within 25% four times in five, though small ones can be far off."}, "notes": ["The gradients are for atoms at rest. Vzz is the tensor's principal value of largest size. A coupling is the size of eQVzz/h, for the isotope's tabulated quadrupole moment Q (Stone, IAEA, INDC(NDS)-0833, 2021, and for Bi arXiv:2503.19488). The gradients are calculated with harder PAW data than usual, which can change the gradients at elements other than Bi by about a tenth.", "Spin–orbit coupling is left out, which can move the gradients at and beside Bi. In our tests it moved some heavy elements' by next to nothing, and Bi's in Bi₂Se₃ by over half.", "The remaining notes are on the crystal's structure and ground state.", "r²SCAN binds monovalent Cu in oxides too weakly against divalent Cu and the metal, by about 0.1 eV for each Cu atom in our test against measurement. So it makes Cu₂O unstable against CuO and Cu, though the real one is stable.", "r²SCAN puts Cu's and Ag's filled d levels too high, so such a compound's gap is typically 0.8 to 1.5 eV too narrow, and can close."], "caution": "The crystal's structure or ground state is in some doubt; see the notes after the results.", "structure": {"cell": {"a": 3.999, "b": 5.915, "c": 11.15}, "sites": [["Bi", "4i", 0, 0, 0.3053], ["Cu", "4g", 0, 0.2204, 0], ["O", "8l", 0, 0.2518, 0.162]], "relaxed_in": "r²SCAN", "starting_structure": "a calculated one from the Alexandria database"}, "values": {"sites": {"Bi": {"Vzz_1e21_V_per_m2": -45.3, "asymmetry": 0.79, "Vzz_axis": "along c", "isotope": "209Bi", "quadrupole_coupling_size_MHz": 462, "highest_NQR_line_MHz": 73.0}, "Cu": {"Vzz_1e21_V_per_m2": -9.62, "asymmetry": 0.13, "isotope": "63Cu", "quadrupole_coupling_size_MHz": 51.2, "highest_NQR_line_MHz": 25.7}, "O": {"Vzz_1e21_V_per_m2": 5.15, "asymmetry": 0.44, "isotope": "17O", "quadrupole_coupling_size_MHz": 3.19, "highest_NQR_line_MHz": 0.922}}}, "ground_state": {"method": "r²SCAN", "program": "dft", "energy_above_hull_meV_per_atom": 95, "magnetic_order": "none"}, "notes_on_the_results": {"notes": ["By Löwdin's projections, Bi's p orbital along the axis of Vzz holds 0.67 electrons, and the two across it 0.53 each on average. These counts move charge from anions to cations, so they compare only between sites with like neighbours, and to about 0.03 electron. In our tests an imbalance of under 0.2 electron followed the gradient poorly.", "The remaining notes are on the crystal's structure and ground state.", "Another structure of this formula, one from the Materials Project in space group P2_1/m, lies 46 meV per atom below the crystal."]}, "run_times": {"this_property": ["r²SCAN single point with electric field gradients (8 atoms, 320 k-points, 800 eV cutoff): 27 s on 4 vCPUs (AMD EPYC).", "r²SCAN single point (8 atoms, 320 k-points): 16 s on 4 vCPUs (AMD EPYC).", "Together these used 2.9 vCPU-minutes."]}}